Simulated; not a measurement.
{"title": "HF adding across the Si–N back bond (to *NH) of (*N)₂(*NH)SiBr, with H₂O as the proton's relay, on β-Si₃N₄(0001) with 6.0 NH₂ and 6.0 NH per nm²", "sort": "addition across a back bond", "process": "chemical etching, by neutral molecules or atoms in a vacuum, with no ions, light or solvent", "equation": "(*N)₂(*NH)SiBr + HF(g) + H₂O(g) → (*N)₂SiBrF···*NH₂ + H₂O(g)", "notation": "A star marks an atom that is bound to the rest of the solid, a dot a dangling bond, and (g) one molecule or atom in the gas.", "surface": "β-Si₃N₄(0001) with 6.0 NH₂ and 6.0 NH per nm². On the reacting Si atom, Br took the place of NH₂.", "molecules": ["HF, hydrogen fluoride", "H₂O, water"], "series": [{"series": "A molecule breaks one of a surface atom's bonds (the etchant: HF; the surface: β-Si₃N₄(0001) with 6.0 NH₂ and 6.0 NH per nm²; the site: 1; the bond: to *NH (a back bond); the atom's end groups: Br; the atom's bonds to the solid: 3)", "what_changes": "the proton's relay", "here": "H₂O"}, {"series": "A molecule breaks one of a surface atom's bonds (the etchant: HF; the proton's relay: H₂O; the surface: β-Si₃N₄(0001) with 6.0 NH₂ and 6.0 NH per nm²; the site: 1; the bond: to *NH (a back bond); the atom's bonds to the solid: 3)", "what_changes": "the atom's end groups", "here": "Br"}, {"series": "A molecule breaks one of a surface atom's bonds (the etchant: HF; the proton's relay: H₂O; the atom's end groups: Br; the atom's bonds to the solid: 3; the kind of bond: one to the solid)", "what_changes": "the surface and its site", "here": "β-Si₃N₄(0001) with 6.0 NH₂ and 6.0 NH per nm²; site 1; (*N)₂(*NH)SiBr; bond to *NH (a back bond)"}], "method": {"slab": "The slab was cut from the bulk crystal, with five atomic planes. Its lowest layers are held at the bulk's places, and their cut bonds are capped with H. Its top was annealed with the learned potential PET-MAD-S 1.6, and r²SCAN+rVV10 then chose among several forms. For this record DFT relaxed all but the 60 held atoms of the slab's 157 (Si₄₅N₆₈H₄₃Br), in a periodic cell of 13.16 by 13.16 Å at 120° (1.50 nm²) that is 25 Å high. The cell's sides and the held atoms' places were set beforehand, with our DFT code, another plane-wave PAW code.", "dft": "Plane-wave PAW DFT in VASP 6.6.1, with a cutoff of 500 eV, the Γ point alone, Gaussian smearing of 0.01 eV and a dipole correction. Each gas is one molecule in a box, at the same cutoff. The PAW datasets are VASP's Br_GW, F_GW_new, H_GW, N_GW_new, O_GW_new and Si, whose projectors are applied in real space on slabs. Structures were converged on r²SCAN+rVV10's own forces, to 0.03 eV/Å unless a doubt says otherwise, by our optimiser, in which a learned potential only chooses the next point. Each energy is then a single point from a fresh start, with its total moment held at a whole number. Where a closed shell on a slab had orbitals that polarise easily, or a narrow gap, a start with opposed moments was tried too, and a triplet if that won, if the gap was narrow or, in r²SCAN+rVV10, if one atom had filled and empty levels close together. A molecule with a small gap was tried at other total moments. Other methods began from r²SCAN+rVV10's moments, and on a slab kept an open shell's total. The lowest state is given, and that search can miss a lower one. The values in HSE06-D3(BJ), rev-vdW-DF2 and RPBE are such single points on r²SCAN+rVV10's structures, and not those methods' own minima or saddles. RPBE has no dispersion term, so can put a state that dispersion binds, as it does a large adsorbed molecule, far too high. Short launches in RPBE start each run, seed its spins, and print the charges of r²SCAN+rVV10's orbitals, which they then hold still. Their energies and forces, of which VASP can warn, aren't used. HSE06's exact exchange is on VASP's coarser grid (PRECFOCK = Fast), which by an estimate puts about 1% of such cases off by 0.02 to 0.05 eV, or over 10% of a small value.", "search": "Paths were searched with the potential PET-MAD (PET-MAD-S 1.6, learned from r²SCAN without spin), with D3(BJ) added. From 1 choice of reacting atoms it relaxed 160 poses with the bonds half made, tried to climb from 11 of them to saddles, and drove the bonds from 16 other starts, and found 10 paths, repeats included. 5 of the lowest paths were then tried in DFT. The record gives one that runs downhill from the gas if there is one, and otherwise the lowest, preferring those without side reactions. Each saddle has a negative curvature in DFT, and was followed down on both sides. A lower path, or another reaction altogether, may exist. Any barrier between the gas and the path's start wasn't searched for in DFT. Beside those counts, a second search from 27 new starts, with another learned potential, offered DFT two further paths. The path that is given came from it. The lowest product was also sought by a second search, from new starts. Adsorbed forms were then sought again, by 350 relaxations on PET-MAD, this time also keeping those in which a proton passes to a base. Some began on the nearby NH₂ groups, which was only tried for hydrogen halides. DFT relaxed 5 of the new forms, which gave the adsorbed complex.", "clusters": "A value “on a cluster” is the slab's in HSE06-D3(BJ), plus the named method's less HSE06-D3(BJ)'s on H16BrFN4OSi3, which is cut from each structure around the reacting atoms, with H on its 10 cut bonds. A gas is its own cluster. Those runs are PySCF's, all-electron and scalar-relativistic (X2C), with density fitting and no counterpoise correction. The functionals are in x2c-TZVPPall with added diffuse functions, and the VV10 and rVV10 terms are evaluated on densities that were converged without them. CCSD(T) is on restricted Hartree–Fock orbitals in x2c-TZVPPall, with a frozen core, and without the empty natural orbitals that MP2 and HSE06 hardly fill. MP2 adds those orbitals and the step to x2c-QZVPPall with diffuse functions, without extrapolating. Whatever the cluster leaves out, such as most of a molecule's binding by dispersion, stays the hybrid's. As a test of the cut, the change from r²SCAN+rVV10 to HSE06-D3(BJ) in the reaction energy differs by 0.01 eV between cluster and slab, or 1% of that value. In six steps of deposition, ωB97M-V's values on a cluster lay a mean 0.07 eV (6%) from its values on the whole slab in our DFT code, mostly binding more, and 0.19 eV (25%) for one adsorption.", "zero_point_terms": "They are harmonic, from the vibrations of 12 atoms at and around the reacting bonds, with all the others held. DFT's are from central differences of 0.03 Å, which soften the turning of an X–H, so that a free H₂'s or HF's reads up to about 200i cm⁻¹. "}, "known_errors": ["Where 17 saddles from the same search were set against experiments, mostly for small molecules on silicon and metals, r²SCAN+rVV10's energy from the gas was off by 0.38 eV on average (70% of their mean size), and too low in 16. Against seven measured activation energies of eliminations from silanes, halodisilanes and germanes in the gas, r²SCAN+rVV10 with zero-point terms was off by 0.18 eV on average (8%), and missed our mark on the changes between like reactions (0.28 eV off, or about 100% of their mean size). On those molecules ωB97M-V (7%) and CCSD(T) (5%) met our marks. The highest step of one atom's removal didn't predict the measured activation energies of eight whole etches of Si and SiO₂, and missed our mark. Three of those, all by halogens or their atoms, had a stage for which no path to a stable product was found, and the other five were off by 0.8 eV on average (about 80%). These checks, and any counts of repeated searches, are from calculations in our DFT code, another code. The quickest 26 of 28 steps that were searched afresh in both codes had the same sort of outcome, though in one a search found only a part of the path. Their r²SCAN+rVV10 barriers and other energies differed by a mean 0.018 eV (under 2%), and by at most 0.05 eV but for two reaction energies (0.13 and 0.28 eV), whose searches probably found different products. The other 2 weren't compared.", "In a random 44 steps with a whole barrier, a harder search from another seed moved that by a mean 0.04 eV (3%), and lowered no highest saddle by over 0.05 eV, but in two it found only a barrier 0.3 or 0.5 eV (5 or 48%) higher. Of eight with a partial or stray path, it lowered one by 1.05 eV (75% of those barriers' mean). Of 11 with no barrier, it gave a saddle in one. ", "Energies are electronic ones, extrapolated to no smearing, with no zero-point, thermal or entropy terms and no spin–orbit coupling. They hold for this slab and coverage, and the slab's size wasn't varied for this case.", "A lower adsorbed form may still lie nearby. "], "doubts": ["The crystal's own narrow channels run straight through the slab, to its held back.", "Some of these results are doubtful; see the notes after them."], "reacting_bonds": {"mechanism_searched": "The reacting Si atom gains F, and its N gains H. The proton goes by way of H₂O, which takes it and gives up one of its own. The learned potential found no product in which those two stay apart, so they may keep a dative bond (···).", "site_and_mechanism": "by a relay", "bonds_to_form": ["Si85–F158", "O160–H159", "N99–H161"], "bonds_to_break": ["F158–H159", "O160–H161"], "bonds_free_to_break_or_stay": ["Si85–N99"]}, "outcome": "Two saddles were found on the path. The reacting atom loses a halogen on the way, so the path doesn't end in the named product.", "values": [{"quantity": "barrier, on a path to another product", "definition": "The energy of saddle 1 less that of the adsorbed complex. It's the path's largest rise from a minimum to a later saddle. The path itself starts 0.38 eV above the latter, and no barrier between those two was calculated.", "eV": {"r²SCAN+rVV10": 1.85, "CCSD(T) on a cluster": 1.9, "HSE06-D3(BJ)": 1.84, "rev-vdW-DF2": 1.79, "RPBE": 1.96, "ωB97M-V on a cluster": 1.88}, "agreement": "The slab's 3 methods with dispersion span 0.06 eV, or 3% of r²SCAN+rVV10's value.", "zero_point_term_to_add_eV": {"r²SCAN+rVV10": -0.15}}, {"quantity": "saddle's energy from the gas, on a path to another product", "definition": "The energy of saddle 1 less that of the reactants apart. It's negative where the saddle lies below the gas's level.", "eV": {"r²SCAN+rVV10": 0.38, "CCSD(T) on a cluster": 0.73, "HSE06-D3(BJ)": 0.5, "rev-vdW-DF2": 0.39, "RPBE": 1.21, "ωB97M-V on a cluster": 0.63}, "agreement": "The slab's 3 methods with dispersion agree on the sign, and span 0.12 eV, or 32% of r²SCAN+rVV10's value. RPBE, without dispersion, has the same sign as r²SCAN+rVV10.", "zero_point_term_to_add_eV": {"r²SCAN+rVV10": 0.07}}, {"quantity": "reverse barrier, with further reactions", "definition": "The energy of saddle 1 less that of the path's end. It's the largest such rise on the way back from the path's end. It isn't that of the equation as written, since other bonds have changed too (in the path's end, Si85–Br157 parted).", "eV": {"r²SCAN+rVV10": 2.29, "CCSD(T) on a cluster": 2.37, "HSE06-D3(BJ)": 2.19, "rev-vdW-DF2": 2.06, "RPBE": 2.32, "ωB97M-V on a cluster": 2.38}, "agreement": "The slab's 3 methods with dispersion span 0.23 eV, or 10% of r²SCAN+rVV10's value.", "zero_point_term_to_add_eV": {"r²SCAN+rVV10": -0.13}}, {"quantity": "adsorption energy", "definition": "The energy of the adsorbed complex less that of the reactants apart. It's negative where the gas binds, and includes a proton's move to a base. Only places near the reacting sites were searched.", "eV": {"r²SCAN+rVV10": -1.48, "CCSD(T) on a cluster": -1.17, "HSE06-D3(BJ)": -1.34, "rev-vdW-DF2": -1.41, "RPBE": -0.75, "ωB97M-V on a cluster": -1.25}, "agreement": "The slab's 3 methods with dispersion agree on the sign, and span 0.14 eV, or 9% of r²SCAN+rVV10's value. RPBE, without dispersion, has the same sign as r²SCAN+rVV10.", "zero_point_term_to_add_eV": {"r²SCAN+rVV10": 0.21}}, {"quantity": "reaction energy, with further reactions", "definition": "The energy of the products apart less that of the reactants apart. It's negative where the step releases energy. The surface after was relaxed from this path's end, and may not be in its lowest form. It isn't that of the equation as written, since other bonds have changed too (in the surface after the step, Si85–Br157 parted).", "eV": {"r²SCAN+rVV10": -1.31, "CCSD(T) on a cluster": -1.11, "HSE06-D3(BJ)": -1.16, "rev-vdW-DF2": -1.14, "RPBE": -0.81, "ωB97M-V on a cluster": -1.2}, "agreement": "The slab's 3 methods with dispersion agree on the sign, and span 0.17 eV, or 13% of r²SCAN+rVV10's value. RPBE, without dispersion, has the same sign as r²SCAN+rVV10.", "zero_point_term_to_add_eV": {"r²SCAN+rVV10": 0.13}}, {"quantity": "reaction energy before anything leaves, with further reactions", "definition": "The energy of the path's end less that of the reactants apart. It isn't that of the equation as written, since other bonds have changed too (in the path's end, Si85–Br157 parted).", "eV": {"r²SCAN+rVV10": -1.91, "CCSD(T) on a cluster": -1.64, "HSE06-D3(BJ)": -1.7, "rev-vdW-DF2": -1.67, "RPBE": -1.11, "ωB97M-V on a cluster": -1.76}, "agreement": "The slab's 3 methods with dispersion agree on the sign, and span 0.24 eV, or 13% of r²SCAN+rVV10's value. RPBE, without dispersion, has the same sign as r²SCAN+rVV10.", "zero_point_term_to_add_eV": {"r²SCAN+rVV10": 0.19}}, {"quantity": "desorption energy of what leaves, with further reactions", "definition": "The energy of the products apart less that of the path's end. It includes the surface's relaxation afterwards, and no barrier to it was searched for. It isn't that of the equation as written, since other bonds have changed too (in the surface after the step, Si85–Br157 parted; in the path's end, Si85–Br157 parted).", "eV": {"r²SCAN+rVV10": 0.6, "CCSD(T) on a cluster": 0.53, "HSE06-D3(BJ)": 0.54, "rev-vdW-DF2": 0.53, "RPBE": 0.3, "ωB97M-V on a cluster": 0.56}, "agreement": "The slab's 3 methods with dispersion agree on the sign, and span 0.07 eV, or 12% of r²SCAN+rVV10's value. RPBE, without dispersion, has the same sign as r²SCAN+rVV10.", "zero_point_term_to_add_eV": {"r²SCAN+rVV10": -0.06}}], "notes": ["In the adsorbed complex a proton is already shared or has passed to a base, and no other bond has changed. That is the lowest state found before the highest saddle.", "Where two minima follow each other on the path, the saddle between them wasn't located. They can differ in conformation or in bonding."], "states": {"about": "All of these are r²SCAN+rVV10's, unless a key names another method. An atom's number is its place in the cell, and a bonded neighbour is any atom within about 1.3 times the sum of the covalent radii, which at a saddle can be a mere contact. Energies count from the surface before the step, with any arriving gas far away. An imaginary wavenumber is from DFT's curvature along a direction that the optimiser's model gave, so its size is roughly a lower limit. Stiff vibrations are the harmonic ones above 1300 cm⁻¹, of the atoms around the reacting bonds alone. A slab's gap and edges are those of the whole thin slab at its k-points, surface states and underside included, so they aren't the material's own. Where a molecule has no bound empty level, its LUMO is a state of its box. The dipole is the whole cell's, and is positive where its positive end is on top. Bader's charges are from VASP's smooth valence density, in basins that critic2 found, and in tests lay up to 0.23 e from those of our DFT code (about 6% of Si's, and 10% of H's). ", "in_order": [{"state": "the surface before the step", "is": "a minimum", "lengths_Å": {"Si85–N99": 1.69}, "stiff_vibrations_per_cm": [3391], "bonded_neighbours_Å": {"Si85": "N99 1.69, N94 1.71, N79 1.72, Br157 2.29", "N99": "H132 1.02, Si85 1.69, Si72 1.71"}, "bader_charges_e": {"Si85": 3.0, "N99": -2.02}, "gap_eV": {"r²SCAN+rVV10": 3.93, "HSE06-D3(BJ)": 4.42}, "band_edges_from_the_vacuum_eV": {"r²SCAN+rVV10": {"highest_filled": -4.57, "lowest_empty": -0.64}, "HSE06-D3(BJ)": {"highest_filled": -5.16, "lowest_empty": -0.74}}, "dipole_e_Å": 0.48, "angles_deg": {"Si85–N99–Si72": 127}}, {"state": "the first arriving gas", "is": "a molecule of HF", "lengths_Å": {"F158–H159": 0.92}, "stiff_vibrations_per_cm": [4055], "bonded_neighbours_Å": {"F158": "H159 0.92", "H159": "F158 0.92"}, "bader_charges_e": {"F158": -0.77, "H159": 0.77}, "homo_lumo_gap_eV": {"r²SCAN+rVV10": 9.72, "HSE06-D3(BJ)": 10.73}}, {"state": "the second arriving gas", "is": "a molecule of H₂O", "lengths_Å": {"O160–H161": 0.96}, "stiff_vibrations_per_cm": [1629, 3778, 3882], "bonded_neighbours_Å": {"O160": "H161 0.96, H162 0.96", "H161": "O160 0.96"}, "bader_charges_e": {"O160": -1.25, "H161": 0.62}, "homo_lumo_gap_eV": {"r²SCAN+rVV10": 7.19, "HSE06-D3(BJ)": 7.95}}, {"state": "the adsorbed complex", "is": "a minimum off the path, the lowest that was found before the step's heavy atoms react, which may lie at another site", "energy_eV": -1.48, "lengths_Å": {"O160–H159": 4.1, "F158–H159": 3.06, "O160–H161": 1.0, "H159–N150": 1.03, "F158–H153": 1.39}, "stiff_vibrations_per_cm": [1668, 3063, 3124, 3374, 3840], "bonded_neighbours_Å": {"H153": "N150 1.11", "F158": "none", "H159": "N150 1.03", "O160": "H162 0.96, H161 1.00", "H161": "O160 1.00"}, "bader_charges_e": {"N150": -1.6, "H153": 0.6, "F158": -0.81, "H159": 0.52, "O160": -1.34, "H161": 0.69, "sum over the atoms from the gas": -0.32}, "gap_eV": {"r²SCAN+rVV10": 4.21, "HSE06-D3(BJ)": 4.72}, "dipole_e_Å": 0.19, "other_bonds_since_the_reactants": "N150–H159 formed"}, {"state": "the path's start", "is": "a minimum", "energy_eV": -1.09, "lengths_Å": {"Si85–F158": 4.79, "O160–H159": 1.51, "N99–H161": 3.24, "F158–H159": 0.99, "O160–H161": 0.99, "Si85–N99": 1.69}}, {"state": "saddle 1", "is": "a saddle", "energy_eV": 0.38, "lengths_Å": {"Si85–F158": 4.02, "O160–H159": 1.28, "N99–H161": 1.13, "F158–H159": 1.08, "O160–H161": 1.53, "Si85–N99": 1.8}, "angles_deg": {"H159–F158–Si85": 58, "N99–Si85–F158": 73, "F158–H159–O160": 177, "H161–O160–H159": 117, "O160–H161–N99": 154, "Si85–N99–H161": 102}, "imaginary_wavenumber_per_cm": 406, "stiff_vibrations_per_cm": [1310, 1452, 1517, 1624, 2161, 2748, 3805], "bonded_neighbours_Å": {"Si85": "N94 1.69, N79 1.71, N99 1.80, Br157 2.26", "N99": "H132 1.06, H161 1.13, Si85 1.80, Si72 1.84", "F158": "H159 1.08", "H159": "F158 1.08", "O160": "H162 0.96", "H161": "N99 1.13"}, "bader_charges_e": {"Si85": 2.97, "N99": -1.91, "F158": -0.82, "H159": 0.71, "O160": -1.29, "H161": 0.56}, "gap_eV": {"r²SCAN+rVV10": 4.33, "HSE06-D3(BJ)": 4.91}, "dipole_e_Å": -0.29}, {"state": "intermediate 1", "is": "a minimum", "energy_eV": 0.15, "lengths_Å": {"Si85–F158": 3.77, "O160–H159": 1.03, "N99–H161": 1.02, "F158–H159": 1.49, "O160–H161": 2.79, "Si85–N99": 1.82}}, {"state": "intermediate 2", "is": "a minimum", "energy_eV": -0.68, "lengths_Å": {"Si85–F158": 4.23, "O160–H159": 0.98, "N99–H161": 1.11, "F158–H159": 1.67, "O160–H161": 3.78, "Si85–N99": 1.79}}, {"state": "saddle 2", "is": "a saddle", "energy_eV": 0.3, "lengths_Å": {"Si85–F158": 2.26, "O160–H159": 1.0, "N99–H161": 1.09, "F158–H159": 1.61, "O160–H161": 3.15, "Si85–N99": 1.81}, "angles_deg": {"H159–F158–Si85": 119, "N99–Si85–F158": 71, "F158–H159–O160": 172, "H161–O160–H159": 51, "O160–H161–N99": 134, "Si85–N99–H161": 112}, "stiff_vibrations_per_cm": [1320, 1576, 1674, 2401, 3152, 3184, 3836], "bonded_neighbours_Å": {"Si85": "N94 1.70, N79 1.79, N99 1.81, F158 2.26, Br157 2.32", "N99": "H132 1.04, H161 1.09, Si72 1.79, Si85 1.81", "F158": "Si85 2.26", "H159": "O160 1.00", "O160": "H162 0.96, H159 1.00", "H161": "N99 1.09"}, "bader_charges_e": {"Si85": 2.95, "N99": -1.86, "F158": -0.83, "H159": 0.68, "O160": -1.33, "H161": 0.53}, "gap_eV": {"r²SCAN+rVV10": 4.0, "HSE06-D3(BJ)": 4.62}, "dipole_e_Å": 0.02}, {"state": "the path's end", "is": "a minimum", "energy_eV": -1.91, "lengths_Å": {"Si85–F158": 1.58, "O160–H159": 0.97, "N99–H161": 1.09, "F158–H159": 2.09, "O160–H161": 3.31, "Si85–N99": 1.79}, "stiff_vibrations_per_cm": [1301, 1610, 1634, 2369, 2997, 3651, 3838], "bonded_neighbours_Å": {"Si85": "F158 1.58, N94 1.69, N79 1.70, N99 1.79", "N99": "H132 1.05, H161 1.09, Si85 1.79, Si72 1.80", "F158": "Si85 1.58", "H159": "O160 0.97", "O160": "H162 0.96, H159 0.97", "H161": "N99 1.09"}, "bader_charges_e": {"Si85": 3.14, "N99": -1.89, "F158": -0.86, "H159": 0.66, "O160": -1.3, "H161": 0.53}, "gap_eV": {"r²SCAN+rVV10": 4.39, "HSE06-D3(BJ)": 4.77}, "dipole_e_Å": -0.32, "other_bonds_since_the_reactants": "Si85–Br157 parted"}, {"state": "the surface after the step", "is": "a minimum", "lengths_Å": {"Si85–F158": 1.58, "N99–H161": 1.08, "Si85–N99": 1.8}, "stiff_vibrations_per_cm": [1303, 1616, 2513, 2995], "bonded_neighbours_Å": {"Si85": "F158 1.58, N94 1.69, N79 1.70, N99 1.80", "N99": "H132 1.05, H161 1.08, Si85 1.80, Si72 1.80", "F158": "Si85 1.58", "H161": "N99 1.08"}, "bader_charges_e": {"Si85": 3.14, "N99": -1.88, "F158": -0.86, "H161": 0.53}, "gap_eV": {"r²SCAN+rVV10": 4.24, "HSE06-D3(BJ)": 4.62}, "band_edges_from_the_vacuum_eV": {"r²SCAN+rVV10": {"highest_filled": -5.42, "lowest_empty": -1.18}, "HSE06-D3(BJ)": {"highest_filled": -5.9, "lowest_empty": -1.28}}, "dipole_e_Å": -0.45, "other_bonds_since_the_reactants": "Si85–Br157 parted"}, {"state": "the leaving gas", "is": "a molecule of H₂O", "lengths_Å": {"O160–H159": 0.96}, "stiff_vibrations_per_cm": [1635, 3784, 3887], "bonded_neighbours_Å": {"H159": "O160 0.96", "O160": "H159 0.96, H162 0.96"}, "bader_charges_e": {"H159": 0.62, "O160": -1.24}, "homo_lumo_gap_eV": {"r²SCAN+rVV10": 7.19, "HSE06-D3(BJ)": 7.96}}]}, "structures": {"about": "Positions in Å of the reacting groups and the atoms that hold them, with the vacuum along +z. The minima and saddles are r²SCAN+rVV10's. The slab is periodic in its plane, so two bonded atoms may be printed a cell apart.", "the path's start": "Si72 -1.17 2.40 11.55; N79 1.96 1.38 11.56; Si85 1.53 2.26 12.97; N94 2.19 3.82 13.15; N99 -0.16 2.43 12.94; H132 -0.54 3.03 13.66; Br157 2.05 1.24 14.97; F158 2.20 5.14 16.75; H159 1.49 4.46 16.82; O160 0.32 3.53 16.65; H161 0.02 3.95 15.80; H162 0.73 2.70 16.36", "saddle 1": "Si72 -1.18 2.38 11.59; N79 1.96 1.37 11.56; Si85 1.66 2.24 13.00; N94 2.21 3.83 13.10; N99 -0.13 2.42 13.10; H132 -0.28 3.40 13.50; Br157 2.44 1.24 14.87; F158 0.86 3.74 16.64; H159 0.28 2.93 16.21; O160 -0.37 1.99 15.64; H161 -0.36 1.98 14.11; H162 0.07 1.19 15.96", "saddle 2": "Si72 -1.20 2.41 11.50; N79 1.92 1.38 11.65; Si85 1.57 2.21 13.20; N94 2.18 3.80 13.15; N99 -0.22 2.39 12.99; H132 -0.42 3.27 13.51; Br157 2.71 1.04 14.85; F158 0.63 2.66 15.20; H159 0.11 1.43 16.11; O160 -0.28 0.62 16.55; H161 -0.78 1.73 13.64; H162 0.49 0.10 16.78", "the path's end": "Si72 -1.22 2.43 11.49; N79 1.94 1.38 11.54; Si85 1.56 2.24 12.95; N94 2.17 3.81 13.13; N99 -0.21 2.46 12.99; H132 -0.39 3.36 13.49; Br157 4.11 0.07 15.75; F158 1.81 1.41 14.27; H159 1.27 0.23 15.91; O160 0.38 0.06 16.24; H161 -0.75 1.77 13.65; H162 0.52 -0.25 17.14"}, "notes_on_the_results": {"doubts": ["On the surface after the step, a further molecule has come loose.", "By the path's end, Si85–Br157 parted too. The equation doesn't show that, and the energies include it."]}, "run_times": ["search for the lowest product with the learned potential PET-MAD and D3(BJ), 3 runs (159 to 162 atoms): 432 to 997 s each on 16 vCPUs (AMD EPYC).", "search for the step's paths with the learned potential PET-MAD and D3(BJ) (162 atoms): 9,876 s on 16 vCPUs (AMD EPYC).", "starts for a second search with the learned potential PET-MAD and D3(BJ) (162 atoms): 552 s on 8 vCPUs (AMD EPYC).", "searches for saddles and their ends with a learned potential, and not DFT (162 atoms): 234 s on one shared H100.", "single points on a second search's paths with the learned potential PET-MAD and D3(BJ) (162 atoms): 326 s on 4 vCPUs (AMD EPYC).", "first guesses at the step's saddles with the learned potential PET-MAD and D3(BJ) (159 atoms): 736 s on 16 vCPUs (AMD EPYC).", "relaxations with a learned potential, and not DFT (159 atoms): 53 s on one shared H100.", "search for adsorbed complexes with the learned potential PET-MAD and D3(BJ), 3 runs (162 atoms): 1,100 to 1,267 s each on 16 vCPUs (Intel Xeon).", "single points of a molecule or a capped cluster in HSE06-D3(BJ), ωB97M-V, r²SCAN+rVV10, in a triple-zeta basis, in PySCF, 5 runs (2 to 23 atoms): 9 to 238 s each on 8 vCPUs (AMD EPYC, Intel Xeon).", "CCSD(T) of a molecule or a capped cluster in a triple-zeta basis, with MP2 in a quadruple-zeta one, in PySCF, 2 runs (21 to 23 atoms): 809 to 1,430 s each on 16 vCPUs (AMD EPYC, Intel Xeon).", "CCSD(T) of a molecule or a capped cluster in a triple-zeta basis, with MP2 in a quadruple-zeta one, in PySCF, 3 runs (2 to 3 atoms): 6 to 10 s each on 8 vCPUs (AMD EPYC).", "single points of a molecule or a capped cluster in HSE06-D3(BJ), ωB97M-V, r²SCAN+rVV10, in a triple-zeta basis, in PySCF, 4 runs (26 atoms): 190 to 286 s each on 16 vCPUs (AMD EPYC, Intel Xeon).", "CCSD(T) of a molecule or a capped cluster in a triple-zeta basis, with MP2 in a quadruple-zeta one, in PySCF, in which at least one calculation stopped for want of memory, 4 runs (26 atoms): 72 to 142 s each on 16 vCPUs (AMD EPYC, Intel Xeon).", "CCSD(T) of a molecule or a capped cluster in a triple-zeta basis, with MP2 in a quadruple-zeta one, in PySCF, 4 runs (26 atoms): 1,615 to 3,475 s each on 32 vCPUs (Intel Xeon)."]}